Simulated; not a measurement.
{"formula": "C10H18AgN3O6", "space_group": "P-1", "property": "electric field gradients and quadrupole couplings", "method": {"name": "r²SCAN+rVV10", "program": "dft", "known_error": "In our tests on 74 crystals, 83 quadrupole couplings of various elements lay typically 10% from the measured ones, and within 25% four times in five, though small ones can be far off."}, "notes": ["The gradients are for atoms at rest. Vzz is the tensor's principal value of largest size. A coupling is the size of eQVzz/h, for the isotope's tabulated quadrupole moment Q (Stone, IAEA, INDC(NDS)-0833, 2021). A site's number counts its element's sites in the structure's order.", "Our tests had no ²H, and no ¹⁴N in a molecule. Where water or a CH₃, NH₃ or NH₄ group turns, a measured coupling is an average, and can be far smaller.", "The remaining notes are on the crystal's structure and ground state.", "r²SCAN+rVV10 puts Cu's and Ag's filled d levels too high, so such a compound's gap is typically 0.6 to 1.1 eV too narrow, and can close."], "caution": "Some of these results are doubtful; see the notes after them.", "structure": {"cell": {"a": 7.418, "b": 8.347, "c": 11.6, "alpha": 69.39, "beta": 79.29, "gamma": 86.1}, "sites": [["Ag", "2i", 0.1775, 0.413, 0.2999], ["C", "2i", 0.0986, 0.2447, 0.9563], ["C", "2i", 0.0628, 0.1143, 0.8065], ["C", "2i", 0.119, 0.8301, 0.1869], ["C", "2i", 0.086, 0.7062, 0.0354], ["C", "2i", 0.2207, 0.294, 0.0295], ["C", "2i", 0.171, 0.1528, 0.878], ["C", "2i", 0.1971, 0.7418, 0.1068], ["C", "2i", 0.2079, 0.671, 0.7211], ["C", "2i", 0.4121, 0.7137, 0.6837], ["C", "2i", 0.5396, 0.185, 0.2405], ["O", "2i", 0.1558, 0.2668, 0.1427], ["O", "2i", 0.1517, 0.9017, 0.3572], ["O", "2i", 0.2144, 0.0769, 0.5196], ["O", "2i", 0.3718, 0.3595, 0.9691], ["O", "2i", 0.3927, 0.8246, 0.252], ["O", "2i", 0.3644, 0.3295, 0.577], ["N", "2i", 0.1254, 0.6064, 0.6394], ["N", "2i", 0.2272, 0.8555, 0.2684], ["N", "2i", 0.4718, 0.4426, 0.2967], ["H", "2i", 0.086, 0.077, 0.5563], ["H", "2i", 0.1159, 0.0415, 0.7469], ["H", "2i", 0.1306, 0.7839, 0.7275], ["H", "2i", 0.2219, 0.0339, 0.4514], ["H", "2i", 0.1432, 0.6378, -0.0268], ["H", "2i", 0.1518, 0.6905, 0.55], ["H", "2i", 0.1837, 0.5746, 0.8146], ["H", "2i", 0.187, 0.4944, 0.6357], ["H", "2i", 0.3133, 0.1129, 0.8736], ["H", "2i", 0.3946, 0.1515, 0.2657], ["H", "2i", 0.3414, 0.7079, 0.0972], ["H", "2i", 0.3132, 0.2528, 0.5446], ["H", "2i", 0.5237, 0.5296, 0.2108], ["H", "2i", 0.4832, 0.4925, 0.3634], ["H", "2i", 0.3796, 0.9323, 0.7433], ["H", "2i", 0.4437, 0.2566, 0.6317], ["H", "2i", 0.5622, 0.2606, 0.1408], ["H", "2i", 0.4418, 0.7903, 0.5841]], "relaxed_in": "r²SCAN+rVV10", "starting_structure": "a measured one from the Crystallography Open Database"}, "values": {"sites": {"Ag": {"Vzz_1e21_V_per_m2": -19.6, "asymmetry": 0.54}, "C1": {"Vzz_1e21_V_per_m2": 4.11, "asymmetry": 0.02}, "C2": {"Vzz_1e21_V_per_m2": 3.32, "asymmetry": 0.3}, "C3": {"Vzz_1e21_V_per_m2": -2.94, "asymmetry": 0.91}, "C4": {"Vzz_1e21_V_per_m2": 3.12, "asymmetry": 0.11}, "C5": {"Vzz_1e21_V_per_m2": 3.33, "asymmetry": 0.03}, "C6": {"Vzz_1e21_V_per_m2": 3.03, "asymmetry": 0.09}, "C7": {"Vzz_1e21_V_per_m2": 3.69, "asymmetry": 0.39}, "C8": {"Vzz_1e21_V_per_m2": 2.96, "asymmetry": 0.29}, "C9": {"Vzz_1e21_V_per_m2": 2.64, "asymmetry": 0.19}, "C10": {"Vzz_1e21_V_per_m2": 0.72, "asymmetry": 0.43}, "O1": {"Vzz_1e21_V_per_m2": -13.0, "asymmetry": 0.47, "isotope": "17O", "quadrupole_coupling_size_MHz": 8.03, "highest_NQR_line_MHz": 2.32}, "O2": {"Vzz_1e21_V_per_m2": 20.1, "asymmetry": 1.0, "isotope": "17O", "quadrupole_coupling_size_MHz": 12.5, "highest_NQR_line_MHz": 3.3}, "O3": {"Vzz_1e21_V_per_m2": -14.7, "asymmetry": 0.82, "isotope": "17O", "quadrupole_coupling_size_MHz": 9.1, "highest_NQR_line_MHz": 2.48}, "O4": {"Vzz_1e21_V_per_m2": -12.9, "asymmetry": 0.39, "isotope": "17O", "quadrupole_coupling_size_MHz": 8.02, "highest_NQR_line_MHz": 2.34}, "O5": {"Vzz_1e21_V_per_m2": -21.6, "asymmetry": 0.76, "isotope": "17O", "quadrupole_coupling_size_MHz": 13.3, "highest_NQR_line_MHz": 3.68}, "O6": {"Vzz_1e21_V_per_m2": -14.4, "asymmetry": 0.79, "isotope": "17O", "quadrupole_coupling_size_MHz": 8.94, "highest_NQR_line_MHz": 2.45}, "N1": {"Vzz_1e21_V_per_m2": -5.94, "asymmetry": 0.37, "Vzz_axis": "at 69° to the line to its nearest atom, an H", "isotope": "14N", "quadrupole_coupling_size_MHz": 2.94, "highest_NQR_line_MHz": 2.48}, "N2": {"Vzz_1e21_V_per_m2": -2.72, "asymmetry": 0.61, "Vzz_axis": "at 57° to its shortest bond (to O)", "isotope": "14N", "quadrupole_coupling_size_MHz": 1.34, "highest_NQR_line_MHz": 1.21}, "N3": {"Vzz_1e21_V_per_m2": -5.43, "asymmetry": 0.46, "Vzz_axis": "at 68° to the line to its nearest atom, an H", "isotope": "14N", "quadrupole_coupling_size_MHz": 2.68, "highest_NQR_line_MHz": 2.32}, "H1": {"Vzz_1e21_V_per_m2": 4.0, "asymmetry": 0.13, "isotope": "2H", "quadrupole_coupling_size_MHz": 0.276, "highest_NQR_line_MHz": 0.216}, "H2": {"Vzz_1e21_V_per_m2": 2.91, "asymmetry": 0.06, "isotope": "2H", "quadrupole_coupling_size_MHz": 0.201, "highest_NQR_line_MHz": 0.154}, "H3": {"Vzz_1e21_V_per_m2": 2.76, "asymmetry": 0.1, "isotope": "2H", "quadrupole_coupling_size_MHz": 0.191, "highest_NQR_line_MHz": 0.148}, "H4": {"Vzz_1e21_V_per_m2": 4.01, "asymmetry": 0.12, "isotope": "2H", "quadrupole_coupling_size_MHz": 0.277, "highest_NQR_line_MHz": 0.216}, "H5": {"Vzz_1e21_V_per_m2": 2.9, "asymmetry": 0.05, "isotope": "2H", "quadrupole_coupling_size_MHz": 0.201, "highest_NQR_line_MHz": 0.153}, "H6": {"Vzz_1e21_V_per_m2": 3.51, "asymmetry": 0.1, "isotope": "2H", "quadrupole_coupling_size_MHz": 0.243, "highest_NQR_line_MHz": 0.188}, "H7": {"Vzz_1e21_V_per_m2": 2.73, "asymmetry": 0.07, "isotope": "2H", "quadrupole_coupling_size_MHz": 0.189, "highest_NQR_line_MHz": 0.145}, "H8": {"Vzz_1e21_V_per_m2": 3.14, "asymmetry": 0.11, "isotope": "2H", "quadrupole_coupling_size_MHz": 0.217, "highest_NQR_line_MHz": 0.169}, "H9": {"Vzz_1e21_V_per_m2": 2.83, "asymmetry": 0.06, "isotope": "2H", "quadrupole_coupling_size_MHz": 0.196, "highest_NQR_line_MHz": 0.15}, "H10": {"Vzz_1e21_V_per_m2": 2.81, "asymmetry": 0.05, "isotope": "2H", "quadrupole_coupling_size_MHz": 0.194, "highest_NQR_line_MHz": 0.148}, "H11": {"Vzz_1e21_V_per_m2": 2.68, "asymmetry": 0.03, "isotope": "2H", "quadrupole_coupling_size_MHz": 0.185, "highest_NQR_line_MHz": 0.14}, "H12": {"Vzz_1e21_V_per_m2": 3.67, "asymmetry": 0.11, "isotope": "2H", "quadrupole_coupling_size_MHz": 0.253, "highest_NQR_line_MHz": 0.197}, "H13": {"Vzz_1e21_V_per_m2": 2.99, "asymmetry": 0.1, "isotope": "2H", "quadrupole_coupling_size_MHz": 0.206, "highest_NQR_line_MHz": 0.16}, "H14": {"Vzz_1e21_V_per_m2": 3.46, "asymmetry": 0.1, "isotope": "2H", "quadrupole_coupling_size_MHz": 0.239, "highest_NQR_line_MHz": 0.185}, "H15": {"Vzz_1e21_V_per_m2": 2.9, "asymmetry": 0.03, "isotope": "2H", "quadrupole_coupling_size_MHz": 0.201, "highest_NQR_line_MHz": 0.152}, "H16": {"Vzz_1e21_V_per_m2": 4.0, "asymmetry": 0.12, "isotope": "2H", "quadrupole_coupling_size_MHz": 0.276, "highest_NQR_line_MHz": 0.216}, "H17": {"Vzz_1e21_V_per_m2": 2.71, "asymmetry": 0.04, "isotope": "2H", "quadrupole_coupling_size_MHz": 0.187, "highest_NQR_line_MHz": 0.142}, "H18": {"Vzz_1e21_V_per_m2": 2.69, "asymmetry": 0.03, "isotope": "2H", "quadrupole_coupling_size_MHz": 0.186, "highest_NQR_line_MHz": 0.141}}}, "ground_state": {"method": "r²SCAN+rVV10", "program": "dft", "energy_above_hull_meV_per_atom": 253, "magnetic_order": "none"}, "notes_on_the_results": {"notes": ["By Löwdin's projections, N1's p orbital along the axis of Vzz holds 1.67 electrons, and the two across it 1.28 each on average; N2's p orbital along the axis of Vzz holds 1.13 electrons, and the two across it 1.06 each on average; N3's p orbital along the axis of Vzz holds 1.66 electrons, and the two across it 1.29 each on average. These counts move charge from anions to cations, so they compare only between sites with like neighbours, and to about 0.03 electron. In our tests such counts followed large changes of a gradient, but not always those of about 10%.", "Where the asymmetry is near 1, Vzz's sign and axis say little.", "The remaining notes are on the crystal's structure and ground state.", "The crystal's relaxation moved far from the starting structure.", "Its volume ends 8% smaller and its cell's c ends 17% shorter than in the measured structure from which it began. The calculation leaves out thermal and zero-point expansion."]}, "run_times": {"this_property": ["r²SCAN+rVV10 single point with electric field gradients (76 atoms, 72 k-points): 39 s on 16 vCPUs (AMD EPYC).", "r²SCAN+rVV10 single point (76 atoms, 72 k-points): 59 s on 16 vCPUs (AMD EPYC).", "Together these used 26 vCPU-minutes."]}}